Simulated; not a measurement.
{"material": "amorphous Hf₇₇Al₁₅Zr₈ oxide", "nominal_atomic_percent": {"Al": 5.13, "Hf": 26.32, "O": 65.81, "Zr": 2.74}, "how_its_cells_were_made": "The learned potential PET-MAD-S 1.6 cooled 6 melts of about 99 atoms (starting temperature 3900 to 4500 K) at 87 to 99 K/ps, with its pressure corrected to DFT's, to 45% of their starting temperature, and then to 300 K in a few ps. VASP, in r²SCAN+rVV10 without spin, then relaxed each glass's atoms and volume at 0 K. Springs kept the hot anions from pairing. So fast a quench leaves more disorder than a real glass has, and the composition may really crystallise or unmix.", "cells": 6, "density": {"method": "The volume that VASP's r²SCAN+rVV10 gave after the learned potential's quench.", "known_error": "It was 4% from the measured density (root mean square) in 45 oxide glasses and dense films.", "g_per_cm3": 8.51}, "thermal_conductivity": {"method": "Calculated by the harmonic theory of Allen and Feldman, in r²SCAN+rVV10 without spin, by our plane-wave PAW DFT code. That relaxed each cell's atoms again at its volume, to 0.003 eV/Å, and found its force constants by perturbation theory, at 500 eV and Γ. They were interpolated to 4×4×4 wavevectors, with the long-ranged forces of the Born charges. A mode's diffusivity sums its couplings to the others by the heat flux, and we gave that sum's delta function a Gaussian's standard deviation of 1.2 meV, which is four spacings of the lower half of the modes. The modes have Bose–Einstein statistics, and the structure is frozen at every temperature. Anharmonicity, the long free paths of sound waves, any electrons' heat and a film's interfaces are left out.", "known_error": "It usually reads low, and it failed its check on films. For about 55 bulk oxide glasses at room temperature, it gave a median 0.8 of the measured value, and 0.65 to 1.1 for eight in ten. About a quarter of those were measured as diffusivities, which we multiplied by our own heat capacities. For 19 oxide and nitride films the median was 0.8 too, but that range was 0.5 to 1.6, and it predicted the changes between one laboratory's films no better than assuming none. In–Zn and In–Ga–Zn oxides read 0.45 to 0.75, and no oxide of Hf or Zr could be checked. Other temperatures are nearly unchecked, and the cold values can be much lower still, as Si₃N₄'s was at 100 K.", "numerical_tests": "In tests on three to fourteen oxide cells each, other k-points, a higher cutoff or HSE06 moved the value at 300 K by under 2%. Twice the atoms moved Al₂O₃'s by 2%, and SiO₂'s by −1 ± 8%. VASP's force constants, with our own sum, agreed within 3% in two cells.", "cautions": ["Some of these results are doubtful; see the notes after them."], "at_300_k_w_per_m_k": 0.86, "its_standard_error_over_the_cells": 0.01, "by_cell_at_300_k_w_per_m_k": {"1": 0.847, "2": 0.89, "3": 0.826, "4": 0.835, "5": 0.852, "6": 0.911}, "thermal_diffusivity_at_300_k_mm2_per_s": 0.336, "by_temperature_w_per_m_k": {"100 K": 0.403, "150 K": 0.567, "200 K": 0.695, "250 K": 0.791, "300 K": 0.86, "400 K": 0.948, "500 K": 0.998, "600 K": 1.03}, "notes_on_the_results": {"cautions": ["In cells 1 and 4, some interpolated modes away from Γ are imaginary, and are left out."]}}, "minimum_thermal_conductivity": {"method": "Cahill and Pohl's formula, for comparison, with the speeds of sound from Voigt's averages of VASP's r²SCAN+rVV10 elastic constants. For those a learned potential proposed how the ions follow a strain.", "known_error": "For about 75 oxides and nitrides, the value at 300 K was a median 1.0 times the measured one, and 0.7 to 1.6 for eight in ten. Such cells' Young's moduli average about a fifth under the measured ones, so the speeds are probably a tenth low.", "longitudinal_and_transverse_speeds_km_per_s": [4.81, 2.55], "at_300_k_w_per_m_k": 0.94, "at_high_temperature_w_per_m_k": 1.0}, "thermodynamics": {"method": "Our harmonic sums over the same r²SCAN+rVV10 modes of our DFT code, at constant volume.", "known_error": "They weren't checked against measurements. They leave out anharmonicity, expansion, the glass transition and the configurational entropy.", "heat_capacity_j_per_g_k": {"100 K": 0.122, "150 K": 0.184, "200 K": 0.234, "250 K": 0.273, "300 K": 0.301, "400 K": 0.338, "500 K": 0.359, "600 K": 0.372}, "vibrational_entropy_at_300_k_j_per_k_and_mole_of_atoms": 19.3, "zero_point_energy_mev_per_atom": 70.5}, "vibrations": {"method": "Our sums over the same harmonic r²SCAN+rVV10 modes and Allen–Feldman diffusivities of our DFT code, with the cells pooled. A participation ratio is 1 where all atoms share a mode's energy equally.", "known_error": "They weren't checked against measurements. In four cells of various glasses, VASP's wavenumbers agreed within about 5 cm⁻¹ (root mean square). So small a cell describes the lowest band poorly, and overstates a localised mode's participation ratio.", "columns": ["per cent of the modes", "their mean diffusivity in mm²/s", "per cent of the conductivity at 300 K", "their mean participation ratio at Γ", "per cent of the infrared intensity at Γ, by the Born charges of every cell"], "by_wavenumber_per_cm": {"0 to 50": [1.7, 0.862, 5.9, 0.19, 0.1], "50 to 100": [7.5, 0.475, 14.1, 0.22, 0.8], "100 to 150": [9.4, 0.378, 13.8, 0.24, 1.4], "150 to 200": [8.3, 0.319, 10.1, 0.31, 2.9], "200 to 250": [7.7, 0.263, 7.4, 0.36, 5.9], "250 to 300": [7.3, 0.286, 7.2, 0.37, 10.7], "300 to 350": [6.9, 0.313, 7.1, 0.37, 13.3], "350 to 400": [6.8, 0.316, 6.6, 0.36, 12.2], "400 to 450": [6.8, 0.31, 6.1, 0.35, 11.6], "450 to 500": [7.1, 0.303, 5.7, 0.34, 11.7], "500 to 550": [6.6, 0.292, 4.7, 0.32, 8.9], "550 to 600": [5.5, 0.307, 3.7, 0.3, 6.8], "600 to 650": [4.6, 0.285, 2.6, 0.29, 4.0], "650 to 700": [3.6, 0.297, 1.9, 0.29, 2.9], "700 to 750": [4.0, 0.278, 1.8, 0.27, 2.3], "750 to 800": [3.4, 0.213, 1.0, 0.2, 2.1], "800 to 850": [2.1, 0.123, 0.3, 0.1, 1.4], "850 to 900": [0.7, 0.077, 0.1, 0.05, 0.6], "900 to 950": [0.1, 0.06, 0.0, 0.03, 0.1], "950 to 1000": [0.1, 0.021, 0.0, 0.02, 0.1]}}, "dielectric_response": {"method": "Perturbation theory in r²SCAN+rVV10 by our DFT code, on a shifted 2×2×2 mesh, with the ions' part from the harmonic modes at Γ. One soft mode can dominate that part in a cell, so these are medians over every cell.", "known_error": "These weren't themselves checked against measurements. In 356 oxide cells both constants were a median 2% above those of a method in VASP, whose static constant erred by about 25% against measured oxides. That one was 1.6 to 1.8 times too high for five of nine films with much La or Zr, and only 0.4 to 0.6 of the four highest measured constants, those of Nb₂O₅, SrTa₂O₆, LaLuO₃ and a bismuth borate.", "electronic_dielectric_constant": 4.25, "static_dielectric_constant": 20.3, "mean_born_charges_e": {"Al": 2.99, "Hf": 4.96, "O": -2.43, "Zr": 4.99}}, "run_times": ["r²SCAN+rVV10 relaxation, perturbation theory with a field and Allen–Feldman sums in our DFT code, 6 runs (97 to 102 atoms): 701 to 903 s each on 16 vCPUs (AMD EPYC)."]}